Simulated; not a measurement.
{"formula": "Cs2Cu2PdBr6", "space_group": "C2/m", "property": "refractive index and optical absorption", "method": {"name": "r²SCAN+rVV10 by independent particles, moved to HSE06's gap, without excitons, local fields, phonons or spin–orbit coupling", "program": "dft", "known_error": "In our tests on 54 crystals with direct gaps over 1.2 eV, it missed the refractive index measured below the gap by 3% on average, while Abbe numbers were about a quarter too high, and absorption near the edge was often only half the measured."}, "notes": ["The onsets share the error of HSE06's gap. In our tests on nine compounds of Pd, Pt or Ir without moments, none an oxide, fluoride or chloride, HSE06 missed the measured gap by 0.3 eV on average, either way.", "Coordinates of k are in the reciprocal axes of the conventional cell.", "The remaining notes are on the crystal's structure and ground state.", "r²SCAN binds monovalent Cu in halides too weakly against divalent Cu and the metal, by 0.3 to 0.5 eV for each Cu atom in our tests against measurement. So it makes the real CuCl, CuBr and CuI unstable, and halides with less Cu too stable.", "r²SCAN+rVV10 puts Cu's and Ag's filled d levels too high, so such a compound's gap is typically 1 to 2 eV too narrow, and can close."], "caution": "Some of these results are doubtful; see the notes after them.", "structure": {"cell": {"a": 14.547, "b": 7.297, "c": 6.234, "beta": 97.07}, "sites": [["Cs", "4i", 0.1967, 0, 0.7305], ["Cu", "4i", 0.4818, 0, 0.2721], ["Pd", "2a", 0, 0, 0], ["Br", "4i", 0.3214, 0, 0.2629], ["Br", "8j", 0.0747, 0.236, 0.2465]], "relaxed_in": "r²SCAN+rVV10", "starting_structure": "a calculated one from the Alexandria database"}, "values": {"refractive_index_at_long_wavelengths": 2.17, "electronic_permittivity": 4.75, "refractive_index_at_589_nm": 2.85, "refractive_index_at_589_nm_by_polarisation": {"at 5° from a": 1.95, "along b": 3.6, "nearly perpendicular to the ab plane": 3.01}, "birefringence_at_long_wavelengths": 0.529, "birefringence_at_589_nm": 1.648, "abbe_number": null, "onset_of_direct_absorption_at_1_per_μm_eV": 1.83, "onset_above_band_gap_eV": 0.18, "onset_of_direct_absorption_at_10_per_μm_eV": 1.99, "direct_absorption_at_589_nm_per_μm": 27, "efficiency_of_an_ideal_solar_cell_0.5_μm_thick_by_direct_absorption_percent": 23.0}, "ground_state": {"method": "r²SCAN+rVV10", "program": "dft", "energy_above_hull_meV_per_atom": 17, "magnetic_order": "none"}, "notes_on_the_results": {"notes": ["Every transition is moved up by 1.01 eV, which makes the least direct gap 1.81 eV, as in HSE06. The band gap in HSE06 is 1.64 eV, and without phonons nothing is absorbed between the two.", "The transition across r²SCAN+rVV10's least direct gap, at the zone-boundary point k = (0.5, 0.5, −0.5), is forbidden or nearly so: its Kane energy 2|p|²/m is under 0.01 eV. No transition at that point up to 3.0 eV higher has a mean Kane energy of 1 eV.", "Some polarisation reaches 1 per μm at 1.82 eV, and at 1.94 eV all of them do, a spread of 0.12 eV. The first polarisation lies along b and the last nearly perpendicular to the bc plane, 90° apart.", "Up to 9 eV, the mean ε₂, smoothed by 0.1 eV, has peaks of 6.3 at 2.1 eV, 0.53 at 3.4 eV, 3.1 at 4.0 eV and 3.3 at 5.8 eV.", "Light of 589 nm lies above the direct gap, so the index there is the real part of a complex one, which we haven't tested and which can change fast with the wavelength. The mean index doesn't rise from 656 nm to 486, where it is 2.83 and 1.84, so it has no Abbe number.", "The mean indices, the absorption, its onsets and the efficiency are from n and k averaged over the three principal polarisations, whose permittivities are the eigenvalues of the complex tensor. The electronic permittivity is the mean of those eigenvalues in the static limit, and so needn't be the mean index squared. At 589 nm the three polarisations have indices of 1.95, 3.01 and 3.60, and coefficients 4πk/λ of 3.2, 24 and 54 per μm. The onsets that are given for single polarisations are for linear ones, which needn't be these. Where the polarisations differ much, a real film or powder can be far from their mean, depending on its grains' size and orientation.", "Sunlight (AM1.5G) offers 24.3 mA/cm² above the band gap of 1.64 eV, of which a film 500 nm thick on a mirror, with no reflection at its front, absorbs 18.7 by direct transitions. With only the radiative loss of a perfect absorber with that gap, a film's efficiency would be 23.0%. That is as uncertain as the absorption near the edge.", "The shift exceeds the gap that it corrects, so the strength of the absorption near the edge is uncertain."]}, "run_times": {"this_property": ["HSE06 single point with band energies (11 atoms, 48 k-points, bands at 4 k-points): 34 s on 16 vCPUs (Intel Xeon).", "r²SCAN+rVV10 single point with independent-particle optics (11 atoms, 120 k-points, 60-point k-mesh for the optics, 121 bands, k·p interpolation between the k-points): 24 s on 16 vCPUs (Intel Xeon).", "r²SCAN+rVV10 single point with independent-particle optics (11 atoms, 120 k-points, 1 k-point for the optics, 23 empty bands): 27 s on 16 vCPUs (Intel Xeon).", "Together these used 23 vCPU-minutes."]}}